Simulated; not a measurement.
{"formula": "LiAuThTe3", "space_group": "Cmcm", "property": "orbital make-up of the electronic states", "method": {"name": "r²SCAN+rVV10, with Löwdin's projections of the states", "program": "our DFT code", "known_error": "In our tests on 61 crystals, our DFT code and VASP agreed within 0.05 eV on a centre and 1 point on a share nine times in ten, but another choice of orbitals often changes a share by 10 to 60% of itself, and typically moves a centre by 0.1 eV, or by 0.3 for an early metal's d and 0.7 for a metal's p."}, "notes": ["Our DFT code projects the states on free atoms' orbitals, made orthogonal by Löwdin's method, and our own script averages over energy, so counts and shares are approximate.", "A shell's centre is the mean energy of the middle 80% of its filled states, over all its element's atoms, and its marks are the means around their 10% and 90% points. Its count includes its share of the bonds, so a formally empty shell has one too.", "Energies are from the valence-band top, and states are counted down to −12 eV, or −17 for Th 6d, Te 5s and Te 5p. A shell may have gaps between its marks, so its centre is a mean and needn't be a level. Weight in a distant band can pull a mark far out, and the centre too.", "The shares of the highest filled and the lowest empty state are means over any states that are degenerate with them. Those within 0.3 eV can differ, since a flatter band nearby can outweigh that state.", "In reality the 5f states of Th are much changed by spin–orbit coupling and by correlation, which are left out, so their figures are only a rough guide.", "The rest of the states lies in shells that aren't named, such as most elements' outer s, or in no orbital, as between the atoms. Most metals' empty p shells aren't projected on, so their neighbours' counts and shares take in part of that weight.", "The d shell of Th is wide enough to take in part of the neighbours' states, so its weight in the filled states can be too high.", "The f shell of Th is empty in the free atom, so its count is mixed in from other states, and its weight in the filled states depends much on the projection.", "r²SCAN puts the empty f levels of Th too low, so their share of the lowest empty states can be too high.", "The remaining notes are on the crystal's structure and ground state.", "Without spin–orbit coupling, a narrow gap in r²SCAN+rVV10 of a compound of Sb, Te, Hg or Tl can be too wide as well as too narrow."], "values": {"filled_shells": {"Au 5d": {"electrons_per_atom": 9.7, "centre_eV": -4.57, "lower_mark_eV": -5.2, "upper_mark_eV": -2.3}, "Th 6d": {"electrons_per_atom": 2.6, "centre_eV": null, "lower_mark_eV": null, "upper_mark_eV": -1.2}, "Th 5f": {"electrons_per_atom": 0.6, "centre_eV": -1.56, "lower_mark_eV": -4.8, "upper_mark_eV": -0.6}, "Te 5s": {"electrons_per_atom": 1.8, "centre_eV": -11.1, "lower_mark_eV": -11.6, "upper_mark_eV": -7.9}, "Te 5p": {"electrons_per_atom": 4.5, "centre_eV": -2.53, "lower_mark_eV": -5.0, "upper_mark_eV": -0.9}}, "shares_within_0.3_eV_of_the_valence_band_top_percent": {"Te 5p": 66, "Au 5d": 15, "Th 5f": 12, "Th 6d": 4, "the rest": 3}, "shares_within_0.3_eV_of_the_conduction_band_bottom_percent": {"Th 6d": 70, "Te 5p": 13, "Th 5f": 6, "Au 5d": 2, "Te 5s": 1, "the rest": 8}, "shares_of_the_highest_filled_state_percent": {"Te 5p": 68, "Th 5f": 15, "Au 5d": 15, "the rest": 2}, "shares_of_the_lowest_empty_state_percent": {"Th 6d": 73, "Te 5p": 13, "Au 5d": 2, "Te 5s": 1, "the rest": 12}}, "structure": {"cell": {"a": 4.275, "b": 14.851, "c": 11.358}, "sites": [["Li", "4c", 0, 0.1697, 0.25], ["Au", "4c", 0, 0.5259, 0.25], ["Th", "4a", 0, 0, 0], ["Te", "4c", 0, 0.9058, 0.25], ["Te", "8f", 0, 0.3526, 0.565]], "relaxed_in": "r²SCAN+rVV10", "starting_structure": "a calculated one from the Open Quantum Materials Database"}, "ground_state": {"method": "r²SCAN+rVV10", "program": "our DFT code", "energy_above_hull_meV_per_atom": 39, "magnetic_order": "none"}, "notes_on_the_results": {"notes": ["Part of Th 6d lies far down, among the s bands, which pull its lower mark down to −9.6 eV, and can pull its centre too, which comes out at −3.33 eV, so neither is given as a value.", "These states are calculated without spin–orbit coupling, which would split Au 5d, Te 5p, Th 5f and Th 6d."]}, "run_times": {"this_property": ["Our DFT code, r²SCAN+rVV10 single point with density of states (12 atoms, 147 k-points, 980-point k-mesh for the density of states): 35 s on 16 vCPUs (AMD EPYC)."]}}